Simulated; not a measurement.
{"reaction": "SiCl3(iPr-amd) → SiCl3 + iPr-amd", "what": "Loss of iPr-amd from trichloro(N,N'-diisopropylacetamidinato)silane as a radical, in the gas", "ligands": {"iPr-amd": "N,N'-diisopropylacetamidinato"}, "about": "Each species is calculated as one uncharged molecule in vacuum, in its lowest form found, whatever its form in a real solid, liquid or vapour. Molecules are chosen to fill series, and some have never been made.", "series": ["Loss of iPr-amd from MCl3(iPr-amd) as a radical, in the gas", "Loss of X from SiCl3X as a radical, in the gas", "Loss of iPr-amd from Si(iPr-amd)Z3 as a radical, in the gas"], "method": {"program": "The DFT code, in Gaussian basis sets, with all electrons and scalar relativity (X2C).", "structures": "Shapes, conformers and spins were searched with the learned potential OrbMol-v2. The lowest few of each spin were then relaxed in PBE0-D3(BJ), which also gave the harmonic vibrations. That used x2c-TZVPPall on C and H, and the energies' basis on other atoms.", "energies": "Single points on those structures, each with a search for lower electronic states, in x2c-TZVPPall (quadruple zeta from K on) with added diffuse functions, and with no counterpoise correction. Open shells are unrestricted, and so is a singlet where that lowers it. Each species has the spin that is lowest in ωB97M-V, which is the main method. ωB97M(2) is a double hybrid.", "CCSD(T)": "On restricted Hartree–Fock orbitals, in x2c-TZVPPall, plus MP2's change on going to x2c-QZVPPall with added diffuse functions. Hf to Hg instead have cc-pwCVTZ-PP and cc-pwCVQZ-PP, with core potentials. The valence is correlated, with any shells just under it, and the rest is frozen. It isn't extrapolated to a complete basis.", "thermal_terms": "An ideal gas at 1 bar, of rigid rotors with PBE0-D3(BJ)'s unscaled harmonic vibrations. The entropy of modes under about 100 cm⁻¹ is damped by Grimme's formula. Only one conformer counts, so entropies and free energies of floppy molecules are rough. All the methods share these terms, and the spin–orbit shift.", "charges_and_bond_orders": "Intrinsic charges and spin populations come from the DFT code's own form of intrinsic atomic orbitals, and bond orders are Wiberg–Mayer indices in similar orbitals.", "spin_orbit_coupling": "Only degenerate radicals' first-order lowering is counted, from their PBE0 orbitals, or for a free atom from the DFT code's built-in PBE atom."}, "check_against_measurements": "This reaction counts as unchecked, as the check had too few cases like it. On 36 measured main-group bond enthalpies (nearly all to H, halogens or alkyls, and none of them to Ga or In), ωB97M-V is off by a mean of 10 kJ/mol (3.1%), and passes the marks that were set beforehand.", "check_of_the_search": "Of 139 random reactions that were searched again, with 2.5 times the effort and other random starts, 0 of 263 species and 2 of 32 saddles came out over 4 kJ/mol lower. The largest fall in a barrier was 41 kJ/mol (13%). The reaction enthalpies moved by a mean of 0.1 kJ/mol (0.04%). That leaves out 1 whose repeat hadn't ended.", "products_less_reactants": {"enthalpy_at_298_K_kJ_per_mol": {"ωB97M-V": 424.1, "PBE0-D3(BJ)": 401.5, "r²SCAN-D4": 378.0, "ωB97M(2)": 425.8, "CCSD(T)": 418.6}, "agreement": "The 5 values agree on its sign. They span 48 kJ/mol, or 11% of ωB97M-V's.", "its_parts_kJ_per_mol": {"ωB97M-V electronic energy": 438.7, "spin–orbit shift": 0.0, "PBE0-D3(BJ) zero-point energy": -16.1, "heating to 298 K": 1.5}, "PBE0-D3(BJ)_entropy_at_298_K_J_per_mol_K": 218, "ωB97M-V_Gibbs_energy_at_1_bar_kJ_per_mol": {"298 K": 359, "500 K": 314, "700 K": 269}, "D3(BJ)_dispersion's_part_of_PBE0's_value_kJ_per_mol": 32.6}, "the_broken_bond_in_PBE0-D3(BJ)": {"ligand": "iPr-amd", "binds": "by 2 of its 2 possible donor atoms", "distances_Å": {"Si–N": [1.797, 1.963]}, "sum_of_those_bonds'_orders": 1.1, "ligand's_intrinsic_charge_e": -0.14, "ligand's_Bader_charge_e": -0.71, "electronic_energy_to_part_the_unrelaxed_fragments_kJ_per_mol": 523, "their_relaxation_afterwards_kJ_per_mol": {"the rest": -39, "the ligand": -69}}, "ceilings_on_the_rate": {"method": "A rough ceiling, as no path was searched: the equilibrium constant, times the rate at which the two products would rejoin if every collision of hard spheres 5 Å across did so, and at most kT/h. A barrier to rejoining, a change of spin or the need to line up makes the real rate lower, perhaps by powers of ten. It's the forward rate alone, in the high-pressure limit, so a small molecule at a reactor's pressure can be far slower, and a surface far faster. The rates aren't checked against measurements, and an error of 10 kJ/mol changes one 8-fold at 300 °C. The methods share their entropies, whose error can be tenfold too, and isn't in the spread.", "200 °C": {"log10_of_the_rate_per_s": {"ωB97M-V": -25.6, "PBE0-D3(BJ)": -23.1, "r²SCAN-D4": -20.5, "ωB97M(2)": -25.8, "CCSD(T)": -25.0}, "spread_across_methods_in_powers_of_ten": 5.3, "in_ωB97M-V": {"set_by": "the products' parting", "ΔH_kJ_per_mol": 423, "log10_of_the_prefactor_of_exp(−ΔH/RT)_per_s": 21.0}}, "300 °C": {"log10_of_the_rate_per_s": {"ωB97M-V": -17.5, "PBE0-D3(BJ)": -15.4, "r²SCAN-D4": -13.3, "ωB97M(2)": -17.6, "CCSD(T)": -17.0}, "spread_across_methods_in_powers_of_ten": 4.4, "in_ωB97M-V": {"set_by": "the products' parting", "ΔH_kJ_per_mol": 422, "log10_of_the_prefactor_of_exp(−ΔH/RT)_per_s": 20.9}}, "400 °C": {"log10_of_the_rate_per_s": {"ωB97M-V": -11.8, "PBE0-D3(BJ)": -10.0, "r²SCAN-D4": -8.2, "ωB97M(2)": -11.9, "CCSD(T)": -11.3}, "spread_across_methods_in_powers_of_ten": 3.7, "in_ωB97M-V": {"set_by": "the products' parting", "ΔH_kJ_per_mol": 421, "log10_of_the_prefactor_of_exp(−ΔH/RT)_per_s": 20.9}}}, "species": [{"species": "SiCl3(iPr-amd)", "name": "trichloro(N,N'-diisopropylacetamidinato)silane", "formula": "C8H17Cl3N2Si", "spin": "singlet", "starts_relaxed": {"by the learned potential": 36, "by DFT, until clearly higher": 2}, "in_PBE0-D3(BJ)": {"bonds_to_the_centre": [{"ligand": "Cl", "count": 2, "distances_Å": {"Si–Cl": 2.077}, "bond_order": 0.82, "relaxed_force_constant_N_per_m": 232, "ligand's_intrinsic_charge_e": -0.34}, {"ligand": "Cl", "count": 1, "distances_Å": {"Si–Cl": 2.127}, "bond_order": 0.73, "relaxed_force_constant_N_per_m": 187, "ligand's_intrinsic_charge_e": -0.4}, {"ligand": "iPr-amd", "count": 1, "binds": "by 2 of its 2 possible donor atoms", "distances_Å": {"Si–N": [1.797, 1.963]}, "sum_of_those_bonds'_orders": 1.1, "ligand's_intrinsic_charge_e": -0.14}], "angles_degrees": {"Cl–Si–Cl": [95, 96, 116], "Cl–Si–N": [92, 93, 96, 118, 123, 165], "N–Si–N": [69]}, "centre's_charge_e": {"intrinsic": 1.21, "Bader": 3.01}, "dipole_moment_D": 7.1, "highest_filled_level_eV": -7.04, "orbital_gap_eV": 6.22, "zero_point_energy_kJ_per_mol": 662.0, "entropy_at_298_K_J_per_mol_K": 569, "strongest_harmonic_infrared_bands_[cm⁻¹,km/mol]": [[574, 116], [634, 86], [1371, 84], [1534, 256], [1664, 246]], "atoms_Å": "Si 0.000 0.000 0.000; Cl 2.029 0.128 0.428; Cl -0.568 1.637 1.233; Cl -1.051 -1.446 1.048; C -1.155 2.578 -3.008; C -1.622 1.744 -1.825; C -3.063 1.274 -1.961; N -0.719 0.648 -1.514; C -0.330 -0.388 -2.286; C -0.580 -0.546 -3.739; N 0.327 -1.202 -1.517; C 1.073 -2.375 -1.932; C 2.412 -1.984 -2.544; C 1.254 -3.323 -0.761; H -0.109 2.864 -2.889; H -1.751 3.490 -3.067; H -1.268 2.057 -3.960; H -1.568 2.378 -0.940; H -3.206 0.629 -2.831; H -3.728 2.132 -2.075; H -3.368 0.721 -1.072; H -1.599 -0.264 -3.992; H 0.095 0.107 -4.297; H -0.401 -1.573 -4.050; H 0.480 -2.894 -2.695; H 2.946 -2.874 -2.881; H 2.279 -1.322 -3.402; H 3.026 -1.466 -1.807; H 1.800 -4.208 -1.089; H 0.295 -3.634 -0.351; H 1.824 -2.844 0.036"}}, {"species": "SiCl3", "name": "silicon trichloride", "formula": "Cl3Si", "spin": "doublet", "⟨S²⟩_in_ωB97M-V": 0.752, "starts_relaxed": {"by the learned potential": 16, "by DFT, until clearly higher": 3}, "in_PBE0-D3(BJ)": {"bonds_to_the_centre": [{"ligand": "Cl", "count": 3, "distances_Å": {"Si–Cl": 2.043}, "bond_order": 0.97, "relaxed_force_constant_N_per_m": 277, "ligand's_intrinsic_charge_e": -0.28}], "angles_degrees": {"Cl–Si–Cl": [109]}, "centre's_charge_e": {"intrinsic": 0.83, "Bader": 2.2}, "centre's_intrinsic_spin_population": 0.73, "dipole_moment_D": 0.56, "highest_filled_level_eV": -7.11, "orbital_gap_eV": 3.62, "zero_point_energy_kJ_per_mol": 13.2, "entropy_at_298_K_J_per_mol_K": 320, "strongest_harmonic_infrared_bands_[cm⁻¹,km/mol]": [[162, 2], [237, 5], [470, 19], [586, 336]], "atoms_Å": "Si 0.000 0.000 0.000; Cl 1.492 -1.090 -0.872; Cl 0.584 1.951 0.158; Cl -0.384 -0.747 1.862"}}, {"species": "iPr-amd", "name": "the neutral radical of the N,N'-diisopropylacetamidinato ligand", "formula": "C8H17N2", "smiles": "CC([N]C(C)C)=NC(C)C", "spin": "doublet", "⟨S²⟩_in_ωB97M-V": 0.785}], "run_times": ["search over shapes, conformers and spins, with the learned potential OrbMol-v2, 3 runs (4 to 31 atoms): 11 to 422 s each on 4 vCPUs (AMD EPYC).", "PBE0-D3(BJ) relaxations and vibrations, in the DFT code (31 atoms): 475 s on 16 vCPUs (AMD EPYC).", "single points in four functionals, with PBE0's charges and bond orders, in the DFT code (31 atoms): 193 s on 16 vCPUs (AMD EPYC).", "PBE0-D3(BJ) relaxations and vibrations, in the DFT code (4 atoms): 69 s on 4 vCPUs (AMD EPYC).", "single points in four functionals, with PBE0's charges and bond orders, in the DFT code (4 atoms): 15 s on 4 vCPUs (AMD EPYC).", "PBE0-D3(BJ) relaxations and vibrations, in the DFT code (27 atoms): 157 s on 8 vCPUs (AMD EPYC).", "single points in four functionals, with PBE0's charges and bond orders, in the DFT code (27 atoms): 99 s on 8 vCPUs (AMD EPYC).", "CCSD(T) in a triple-zeta basis, and MP2 in a quadruple-zeta one, in the DFT code, 2 runs (27 to 31 atoms): 58 to 72 s each on one H200.", "CCSD(T) in a triple-zeta basis, and MP2 in a quadruple-zeta one, in the DFT code (4 atoms): 19 s on 8 vCPUs (AMD EPYC).", "PBE0-D3(BJ) single points of the two unrelaxed fragments, in the DFT code (27 atoms): 16 s on 8 vCPUs (AMD EPYC)."]}